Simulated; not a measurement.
{"formula": "Fe3Pa(BO3)4", "space_group": "P1", "property": "effective masses", "method": {"name": "r²SCAN+U without spin–orbit coupling or phonons, as the bare bands' conductivity masses, averaged over each edge's carriers at 300 K", "program": "The DFT code and BoltzTraP2 26.3.1"}, "notes": ["A carrier's mass is the harmonic mean over directions.", "The distance to the next band is the least at one k-point, among the states within 0.1 eV of the edge.", "A density-of-states mass is that of one band with both spins which would hold as many carriers.", "The moments are held in their order, which a real crystal may have lost at 300 K. Another order, even of nearly the same energy, can halve or double a heavy mass.", "Values are capped at 50 mₑ. A heavier mass is only rough, and the interpolation's noise can make it far too light.", "These masses can depend strongly on the U, and with the same U two codes differed by a quarter in one of our tests. Real carriers in such a crystal may hop as small polarons, which are left out.", "In reality an actinide's 5f bands are much changed by spin–orbit coupling and by correlation, which are left out, so the figures for any edge that is made of them are only a rough guide.", "Coordinates of k are in the reciprocal axes of the conventional cell.", "The remaining notes are on the crystal's structure and ground state.", "Few compounds of Pa have been made, so a missing competing phase is likelier than usual.", "In our tests on oxides, the gap in r²SCAN with a U missed measured ones by 0.5 eV on average, and was about as often too wide as too narrow.", "With spin–orbit coupling a gap in r²SCAN+U is usually too narrow, so it needn't be nearer the real one than the gap without.", "r²SCAN+U can choose the wrong magnetic order, or give one to a crystal that really has none.", "With a U, an order of the d orbitals can distort a crystal far more than it really does."], "caution": "Some of these results are doubtful; see the notes after them.", "structure": {"cell": {"a": 6.081, "b": 6.104, "c": 6.12, "alpha": 98.18, "beta": 104.5, "gamma": 105.97}, "sites": [["Fe", "1a", 0, 0, 0], ["Fe", "1a", 0.0644, 0.4427, 0.4222], ["Fe", "1a", 0.5306, 0.5488, 0.8726], ["Pa", "1a", 0.5621, 0.9636, 0.4623], ["B", "1a", 0.0266, 0.9437, 0.4724], ["B", "1a", 0.0338, 0.4997, 0.9305], ["B", "1a", 0.4818, 0.0428, 0.9265], ["B", "1a", 0.5784, 0.4932, 0.3838], ["O", "1a", 0.0479, 0.3568, 0.083], ["O", "1a", 0.1714, 0.507, 0.7804], ["O", "1a", 0.1867, 0.8297, 0.4437], ["O", "1a", 0.3757, 0.0059, 0.0975], ["O", "1a", 0.4547, 0.5541, 0.5269], ["O", "1a", 0.4771, 0.2077, 0.7945], ["O", "1a", 0.5821, 0.6251, 0.2184], ["O", "1a", 0.6012, 0.8976, 0.8581], ["O", "1a", 0.7003, 0.3399, 0.429], ["O", "1a", 0.8833, 0.633, 0.9301], ["O", "1a", 0.9203, 0.9329, 0.6445], ["O", "1a", 0.9393, 0.0601, 0.3191]], "relaxed_in": "r²SCAN+U (U = 2.5 eV on Fe)", "starting_structure": "a calculated one from the Alexandria database"}, "values": {"electron_mass_mₑ": "over 50", "electron_masses_by_direction_mₑ": {"at 20° from b": 39, "at 16° from [11−1]": "over 50", "at 21° from the normal to the bc plane": "over 50"}, "electron_density_of_states_mass_mₑ": 18, "effective_density_of_conduction_states_at_300_K_per_cm3": 2e+21, "conduction_bottom_at": "zone-boundary point k = (0, 0, 0.5)", "distance_to_the_next_conduction_band_of_its_spin_eV": 0.0, "distance_to_the_conduction_bottom_of_the_other_spin_eV": 0.04, "hole_mass_mₑ": "over 50", "hole_masses_by_direction_mₑ": {"along a": 34, "at 4° from the normal to the ab plane": "over 50", "at 10° from the normal to the ac plane": "over 50"}, "hole_density_of_states_mass_mₑ": 20, "effective_density_of_valence_states_at_300_K_per_cm3": 2.2e+21, "valence_top_at": "zone-boundary point k = (0.5, −0.5, 0)", "distance_to_the_next_valence_band_of_its_spin_eV": 0.29, "distance_to_the_valence_top_of_the_other_spin_eV": 0.79}, "ground_state": {"method": "r²SCAN+U", "program": "dft", "energy_above_hull_meV_per_atom": 73, "magnetic_order": "ferrimagnetic", "kind_of_order_is_decided_in_this_method": false}, "notes_on_the_results": {"notes": ["Electrons, whose edge lies at the zone-boundary point k = (0, 0, 0.5): 39.4 mₑ at 20° from b, 78 at 16° from [11−1] and 110 at 21° from the normal to the bc plane, with a harmonic mean of 64. Their density-of-states mass, that of one band with both spins which would hold as many carriers as all their valleys do, is 18.2 mₑ. At the edge's own wavevector, the next band of its spin lies 0.06 eV higher. Among the states within 0.1 eV of the edge, that vertical distance falls to zero. The other spin's edge lies about 0.04 eV higher.", "Holes, whose edge lies at the zone-boundary point k = (0.5, −0.5, 0): 34.2 mₑ along a, 390 at 4° from the normal to the ab plane and 1600 at 10° from the normal to the ac plane, with a harmonic mean of 92. Their density-of-states mass, that of one band with both spins which would hold as many carriers as all their valleys do, is 19.9 mₑ. At the edge's own wavevector, the next band of its spin lies 0.35 eV lower. Among the states within 0.1 eV of the edge, that vertical distance falls to about 0.29 eV. The other spin's edge lies about 0.79 eV lower.", "The gap of these bands, 0.71 eV, is well under HSE06's, 1.38, but HSE06 can overstate the gaps of such compounds, so either may be the nearer.", "The remaining notes are on the crystal's structure and ground state.", "The crystal's relaxation moved far from the starting structure.", "The crystal's relaxation began in space group R32 with 20 atoms in the primitive cell, and didn't keep that symmetry.", "The magnetic order is undecided, since the order that was lowest in rougher runs has no final run on this structure.", "The pattern of the opposed spins is in doubt, since the order that was lowest in rougher runs seems to lack a change of structure by which the ground state gained.", "Against the structure on which the magnetic orders were first compared, the lowest one's relaxation strains the crystal by up to 3.7% and shifts atoms by up to 0.42 Å."], "on_the_method": {"known_error": "We have no test on magnets or on bands as narrow as its electrons' and holes', whose masses depend strongly on the functional and the U, and whose real carriers often hop as small polarons."}}, "run_times": {"this_property": ["r²SCAN+U single point with band energies, 4 runs (20 atoms, 180 k-points, spin-polarised): from 97 s (bands at 47 k-points) to 6.4 min (bands at 320 k-points) on 16 vCPUs (Intel Xeon), summing to 14 min.", "BoltzTraP2, band interpolation and Boltzmann transport (20 atoms, 15 bands, 153 irreducible k-points): 6 s on 4 vCPUs (AMD EPYC).", "Together these used 3.7 vCPU-hours."]}}